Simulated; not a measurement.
{"formula": "BePH", "space_group": "C2/m", "property": "spin–orbit splittings at the band edges", "method": {"name": "r²SCAN with spin–orbit coupling", "program": "dft", "known_error": "In our tests on 11 semiconductors with no atom heavier than tellurium, r²SCAN's split-off energies were typically 5% under the measured ones (in Carrier and Wei, arXiv:cond-mat/0403409), while its gaps are usually too narrow, and its spin splittings have had only one test against measurement (Sakano et al., arXiv:1205.3005)."}, "notes": ["The bands, and so the gap, were made self-consistent with spin–orbit coupling, with no atom moved.", "The crystal has an inversion, which with time reversal keeps every level twofold, so no band's spins are split.", "Coordinates of k are in the reciprocal axes of the conventional cell.", "The remaining notes are on the crystal's structure and ground state.", "The gap in r²SCAN+rVV10 is typically 20 to 30% too narrow, by our tests."], "values": {"r²SCAN_gap_without_the_coupling_eV": 1.85, "r²SCAN_gap_with_the_coupling_eV": 1.85, "valence_top_at": "near k = (0, 0.14, 0)", "conduction_bottom_at": "near k = (0.06, 1, −0.01)", "valence_spin_splitting_meV": 0, "valence_spin_splitting_coefficient_α_eV_Å": 0, "conduction_spin_splitting_meV": 0, "conduction_spin_splitting_coefficient_α_eV_Å": 0}, "structure": {"cell": {"a": 5.059, "b": 5.46, "c": 5.518, "beta": 90.7}, "sites": [["Be", "4g", 0, 0.2152, 0], ["P", "4i", 0.2934, 0, 0.7998], ["H", "4i", 0.227, 0, 0.5506]], "relaxed_in": "r²SCAN+rVV10", "starting_structure": "a calculated one from the Alexandria database"}, "ground_state": {"method": "r²SCAN+rVV10", "program": "dft", "energy_above_hull_meV_per_atom": 67, "magnetic_order": "none"}, "notes_on_the_results": {"notes": ["Without the coupling, neither edge is a threefold level that lies clear of the other bands, so no split-off energy is given."]}, "run_times": {"this_property": ["r²SCAN single point, 2 runs (6 atoms): 4 s (108 k-points) and 7 s (500 k-points) on 4 vCPUs (Intel Xeon).", "r²SCAN single point with band energies, 3 runs (6 atoms, 108 k-points): from 4 s (bands at 32 k-points) to 9 s (bands at 206 k-points) on 4 vCPUs (Intel Xeon), summing to 19 s.", "r²SCAN+SOC single point with band energies (6 atoms, 108 k-points, with a search for the band edges over many further k-points): 3 s on 16 vCPUs (AMD EPYC).", "Together these used 2.8 vCPU-minutes."]}}